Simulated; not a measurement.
{"formula": "FrGaHP3O10", "space_group": "C2", "property": "band gap", "method": {"name": "HSE06, without phonons or spin–orbit coupling, but for the values that name the coupling", "program": "dft"}, "notes": ["The change that spin–orbit coupling makes to the gap is from HSE06 made self-consistent with it.", "Coordinates of k are in the reciprocal axes of the conventional cell.", "The remaining notes are on the crystal's structure and ground state.", "Nearly all the compounds of Fr from which the hull is built are copies of like elements' compounds, so a missing competing phase is likelier than usual."], "values": {"band_gap_eV": 6.76, "gap_type": "indirect", "valence_top_at": "zone-boundary point k = (0, 1, 0)", "conduction_bottom_at": "Γ", "least_direct_gap_eV": 6.81, "least_direct_gap_at": "Γ", "band_gap_with_spin_orbit_eV": 6.75, "least_direct_gap_with_spin_orbit_eV": 6.8}, "structure": {"cell": {"a": 9.03, "b": 8.823, "c": 6.252, "beta": 111.48}, "sites": [["Fr", "2a", 0, 0, 0], ["Ga", "2b", 0, 0.6636, 0.5], ["H", "2b", 0, 0.2571, 0.5], ["P", "2a", 0, 0.5662, 0], ["P", "4c", 0.1817, 0.3839, 0.3916], ["O", "4c", 0.0511, 0.6577, 0.8371], ["O", "4c", 0.0579, 0.2599, 0.3562], ["O", "4c", 0.1435, 0.4574, 0.1362], ["O", "4c", 0.1501, 0.8286, 0.5381], ["O", "4c", 0.1664, 0.5112, 0.5451]], "relaxed_in": "r²SCAN", "starting_structure": "a guess, made by putting other elements into another crystal's structure, with its cell estimated from like compounds, by learned potentials and a fit to DFT's volumes"}, "ground_state": {"method": "r²SCAN", "program": "dft", "energy_above_hull_meV_per_atom": 0, "band_gap_eV": 5.59, "band_gap_with_spin_orbit_eV": 5.58, "magnetic_order": "none"}, "notes_on_the_results": {"on_the_method": {"known_error": "In our tests on 19 crystals other than halides to which it gave over 6 eV, HSE06 missed the measured gap, mostly an edge of absorption, by 0.65 eV on average, and was usually too narrow."}}, "run_times": {"this_property": ["HSE06 single point with band energies, 2 runs (16 atoms): 9 s (18 k-points, bands at 2 k-points) and 12 s (3×3×3 k-mesh, bands at 6 k-points) on 16 vCPUs (AMD EPYC).", "HSE06+SOC single point with band energies (16 atoms, 18 k-points, bands at 2 k-points): 4.5 min on 32 vCPUs (Intel Xeon).", "Together these used 2.5 vCPU-hours."]}}